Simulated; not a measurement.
{"formula": "C4H16Cl2N8NiS4", "space_group": "I4", "property": "orbital make-up of the electronic states", "method": {"name": "r²SCAN+rVV10, with Löwdin's projections of the states", "program": "our DFT code", "known_error": "In our tests on 61 crystals, our DFT code and VASP agreed within 0.05 eV on a centre and 1 point on a share nine times in ten, but another choice of orbitals often changes a share by 10 to 60% of itself, and typically moves a centre by 0.1 eV, or by 0.3 for an early metal's d and 0.7 for a metal's p."}, "notes": ["Our DFT code projects the states on free atoms' orbitals, made orthogonal by Löwdin's method, and our own script averages over energy, so counts and shares are approximate.", "A shell's centre is the mean energy of the middle 80% of its filled states, over all its element's atoms, and its marks are the means around their 10% and 90% points. Its count includes its share of the bonds, so a formally empty shell has one too.", "Energies are from the valence-band top, and states are counted down to −12 eV. A shell may have gaps between its marks, so its centre is a mean and needn't be a level. Weight in a distant band can pull a mark far out, and the centre too.", "The shares of the highest filled and the lowest empty state are means over any states that are degenerate with them. Those within 0.3 eV can differ, since a flatter band nearby can outweigh that state.", "The rest of the states lies in shells that aren't named, such as most elements' outer s, or in no orbital, as between the atoms. Most metals' empty p shells aren't projected on, so their neighbours' counts and shares take in part of that weight.", "The remaining notes are on the crystal's structure and ground state.", "Without a U, the gap in r²SCAN+rVV10 of a compound with moments on an open d shell can be several times too narrow.", "r²SCAN+rVV10 can choose the wrong magnetic order, or give one to a crystal that really has none."], "caution": "Some of these results are doubtful; see the notes after them.", "values": {"filled_shells": {"Ni 3d": {"electrons_per_atom": 8.4, "centre_eV": -2.07, "lower_mark_eV": -4.1, "upper_mark_eV": -0.7}, "C 2p": {"electrons_per_atom": 1.9, "centre_eV": -6.74, "lower_mark_eV": -10.2, "upper_mark_eV": -4.7}, "N 2p": {"electrons_per_atom": 4.1, "centre_eV": -6.55, "lower_mark_eV": -10.5, "upper_mark_eV": -1.8}, "H 1s": {"electrons_per_atom": 0.5, "centre_eV": -8.76, "lower_mark_eV": -11.2, "upper_mark_eV": -5.9}, "S 3p": {"electrons_per_atom": 4.4, "centre_eV": -2.32, "lower_mark_eV": -5.7, "upper_mark_eV": -0.6}, "Cl 3p": {"electrons_per_atom": 5.6, "centre_eV": -2.66, "lower_mark_eV": -4.0, "upper_mark_eV": -1.2}}, "shares_within_0.3_eV_of_the_valence_band_top_percent": {"S 3p": 71, "Ni 3d": 20, "N 2p": 2, "H 1s": 1, "C 2p": 1, "the rest": 4}, "shares_within_0.3_eV_of_the_conduction_band_bottom_percent": {"Ni 3d": 71, "S 3p": 15, "Cl 3p": 7, "C 2p": 1, "N 2p": 1, "H 1s": 1, "the rest": 4}, "shares_of_the_highest_filled_state_percent": {"S 3p": 71, "Ni 3d": 20, "N 2p": 2, "C 2p": 1, "H 1s": 1, "Cl 3p": 1, "the rest": 4}, "shares_of_the_lowest_empty_state_percent": {"Ni 3d": 76, "Cl 3p": 12, "S 3p": 7, "H 1s": 1, "C 2p": 1, "the rest": 4}}, "structure": {"cell": {"a": 9.544, "c": 8.754}, "sites": [["Ni", "2a", 0, 0, 0.0004], ["C", "8c", 0.1533, 0.3269, 0.0785], ["N", "8c", 0.0453, 0.6993, 0.5445], ["N", "8c", 0.2091, 0.2592, 0.1962], ["H", "8c", 0.0113, 0.3478, 0.4618], ["H", "8c", 0.0021, 0.7796, 0.6039], ["H", "8c", 0.162, 0.8269, 0.2217], ["H", "8c", 0.2006, 0.7888, 0.7592], ["S", "8c", 0.0247, 0.2529, 0.9679], ["Cl", "2a", 0, 0, 0.2744], ["Cl", "2a", 0, 0, 0.714]], "relaxed_in": "r²SCAN+rVV10", "starting_structure": "a calculated one from the Materials Project"}, "ground_state": {"method": "r²SCAN+rVV10", "program": "our DFT code", "energy_above_hull_meV_per_atom": 67, "magnetic_order": "antiferromagnetic"}, "notes_on_the_results": {"notes": ["What a shell has below the lowest energy that is counted, as in the 2s bands of N, O and F, is left out, so its count can be short. That limit may run through a band here, so the marks and centres of C 2p, N 2p and H 1s may depend on it.", "The remaining notes are on the crystal's structure and ground state.", "The spins lie 8.0 Å or more apart and hardly couple, so they would be paramagnetic at all but the lowest temperatures."]}, "run_times": {"this_property": ["Our DFT code, r²SCAN+rVV10 single point with density of states (70 atoms, 48 k-points, 320-point k-mesh for the density of states, spin-polarised): 14 min on 16 vCPUs (Intel Xeon)."]}}